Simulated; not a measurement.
{"formula": "NiAu2Zn5", "space_group": "I4/mmm", "property": "Mössbauer parameters", "of": {"nucleus": "197Au"}, "method": {"name": "r²SCAN", "program": "dft", "known_error": "Those of linear gold(I) were 11 to 38% too small, and those of square-planar gold(III) up to 1.9 mm/s off, most of all where the measured one is near zero."}, "notes": ["Spin–orbit coupling is left out, which can move the gradients at and beside Au. In our tests it moved some heavy elements' by next to nothing, and Bi's in Bi₂Se₃ by over half."], "caution": "Some of these results are doubtful; see the notes after them.", "values": {"sites": {"Au": {"isomer_shift_mm_per_s": null, "quadrupole_splitting_mm_per_s": -0.08}}}, "structure": {"cell": {"a": 4.195, "c": 12.856}, "sites": [["Ni", "2a", 0, 0, 0], ["Au", "4e", 0, 0, 0.2419], ["Zn", "2b", 0, 0, 0.5], ["Zn", "8g", 0, 0.5, 0.1131]], "relaxed_in": "r²SCAN", "starting_structure": "a calculated one from the Alexandria database"}, "ground_state": {"method": "r²SCAN", "program": "dft", "energy_above_hull_meV_per_atom": 57, "magnetic_order": "none"}, "notes_on_the_results": {"notes": ["The parameters are for atoms at rest. Velocities are for the γ ray of 77.3 keV. The splitting has the sign of eQVzz, for the ground level's tabulated quadrupole moment Q of +547 mb (Stone, IAEA, INDC(NDS)-0833, 2021).", "At Au the isomer shift comes out as +1.50 mm/s.", "At Au, a coarser mesh of k-points changes the quadrupole splitting by 0.03 mm/s.", "So its gradient, in 10²¹ V/m², isn't given as a value: Vzz = −0.72 along c and η = 0.", "By Löwdin's projections in the DFT code, Au's d orbitals hold 9.78 electrons, and dxy + dx²−y² − (dxz + dyz)/2 − dz² is 0.00, with z along the axis of Vzz. These counts move charge from anions to cations, so they compare only between sites with like neighbours, and to about 0.03 electron. A positive imbalance makes Vzz more positive, but uneven p orbitals, which aren't counted, often outweigh it.", "The isomer shift is against a source in Pt, from the density at the nucleus by a straight line that is fitted to the measured shifts of 12 sites. It misses those by nearly a fifth of their range, so the shift isn't given as a value."]}, "run_times": {"this_property": ["r²SCAN single point with electric field gradients (8 atoms, 4,000 k-points): 38 s on 4 vCPUs (Intel Xeon).", "r²SCAN single point with electric field gradients on a coarser k-mesh as a check (8 atoms, 1,728 k-points): 54 s on 4 vCPUs (Intel Xeon).", "r²SCAN single point (8 atoms, 800 k-points): 24 s on 4 vCPUs (AMD EPYC).", "Together these used 7.7 vCPU-minutes."]}}